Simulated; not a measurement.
{"film": "amorphous InGaZnO₄ of low density (5.53 g/cm³)", "defect": "one added H", "method": "Plane-wave PAW DFT in VASP 6.6.1, with the potentials In_d, Ga_d_GW, Zn, O and H, at 450 eV, in a periodic amorphous cell of about 72 metal atoms, made self-consistent at the one k-point (¼, ¼, ¼). Each run begins with a rough one in PBEsol, which in a charged cell gives a BRMIX warning, as it starts from neutral atoms. Every run is a single point at a structure that r²SCAN relaxed in our DFT code, in a cell that a learned potential had quenched. A defect's structure is a minimum from a search about one site. It needn't be the lowest there, nor its charge the stable one. The cell has one defect for about 100 O, and a uniform background cancels any charge. Its O are matched to the perfect film's by the least movement, which also names any vacant site, and a distance from the defect is from the nearest of that site and its H. r²SCAN and LAK are meta-GGAs, and HSE06 is a screened hybrid. A shift is a core electron's binding energy, as XPS sees it, less its element's mean in the perfect cell. An initial-state shift has no hole, and is that of the depth of r²SCAN's 1s level, for the metals too. A shift with the hole comes from the cost in total energy of taking an electron from one atom's O 1s, In 3d, Ga 2p or Zn 2p shell and out of the cell, while the valence electrons relax, without spin, and the atoms and the other core electrons are held. That cost less the 1s level's depth is set against its mean over eight O, or two atoms of that metal, drawn at random from the perfect cell, and the difference is added to the initial-state shift. A defect's cell is aligned with the perfect one on the levels of the half of the atoms that lie furthest from the defect. The atoms described are any hydroxyl's O, the nearest metal to any H on metal and, where electrons are trapped, the nearby metal or pair of metals whose spheres gain most s electrons in r²SCAN. Beside an H, those must also match the metals that hold the electrons in our DFT code. If that leaves no O or no metal, the most changed one is added, which is that within 4 Å whose 1s level the defect moves most, up or down. In, Ga and Zn count as bonded to O within 2.65, 2.35 and 2.5 Å, and to H within 2.45, 2.2 and 2.25, and H to O within 1.3. Sites with no such form, which can be most of them, give no value. Two sites that lead to one form count once, and a quantity is over those that have it in all its methods.", "film's_making": "The film is modelled by 8 cubic, periodic and stoichiometric cells of 168 atoms, with no surface and no hydrogen of their own. A learned potential cooled each from a melt, at 10 K/ps from 1,900 to 700 K, in a swollen box that it then released, which left it less dense, with wider voids. r²SCAN relaxed the cells to zero pressure, though a cube keeps a shear stress of about 1 GPa, and aged them: it put a vacancy (neutral, and +2) or a proton at each O, or a hydride beside each metal atom, relaxed, undid that and relaxed again, and kept any form that was over 0.04 eV lower with no O–O or metal–metal bond. A wider search can still find lower ones. A sputtered or ALD film isn't made so, and its structure may differ.", "known_errors": "An initial-state shift can have the wrong sign beside a defect: in our first 450 or so defects, r²SCAN's hole added 0.4 to 1.0 eV at a hydroxyl, and took 0.3 to 1.0 eV from a metal with trapped electrons, 0.2 ± 0.1 from a hydride's metal and 0.1 ± 0.2 from an O beside a vacancy. Beside a charged defect that was alone, with no free carriers, the shifts would be roughly 0.2 eV higher for each positive charge and lower for each negative one, which can be 100% of them, and that isn't added. The few drawn atoms leave the zero of the shifts with a hole unsure by about 0.04 eV, or 8% of a shift of 0.5 eV. In five defects' cells, a cutoff of 600 eV or four k-points moved r²SCAN's shifts by at most 0.01 eV, or 2% of their mean size. Between gases, such shifts were within about 5% of those of PySCF with all electrons, though each metal had only two or three gases. No larger cell was tried, and no second code has repeated a film.", "lab_check": "Against hydroxyls' measured O 1s shifts in eight crystalline hydroxides and oxyhydroxides, r²SCAN's were 14% (0.16 eV) off on average, mostly too small, which passes our bar of 25%. LAK's and HSE06's were 12% off. In amorphous InGaZnO₄, ZnGa₂O₄ and ZnAl₂O₄, seven separations of O 1s from a metal's line, less the same in that metal's own oxide, were 92% (0.23 eV) off in r²SCAN, which misses that bar, though the sources themselves scatter by 0.1 to 0.3 eV. The shifts of metal–metal bonds in GaSe and InSe had the right sign and were 33% too small, but are too few for a test. No shift at a vacancy or a hydride was checked.", "summary_of": "XPS shifts", "density_g/cm³": 5.53, "cells": 8, "the Ga 2p shift of a metal with a share of the trapped electrons at charge −1 (with two electrons trapped on metals), with the hole, in eV": {"values": 7, "how_many_of_those_are_of_a_form_that": {"is shallow in r²SCAN, and may ionise in a larger cell": 1, "is of a sort that in HSE06 is almost never as stable as charge +1, except in Ga-rich films with no In": 7, "leaves a lasting rearrangement of the film": 4, "lies over another that a wider search found at its site": 1}, "mean": {"r²SCAN": -0.28, "LAK": -0.3}, "standard_deviation": {"r²SCAN": 0.38, "LAK": 0.4, "HSE06": 0.42}, "least": {"r²SCAN": -0.74, "LAK": -0.8, "HSE06": -0.83}}, "the Ga 2p shift of the most changed metal within 4 Å at charge +1, with the hole, in eV": {"values": 12, "how_many_of_those_are_of_a_form_that": {"leaves a lasting rearrangement of the film": 3, "lies over another that a wider search found at its site": 1}, "mean": {"r²SCAN": 0.24, "LAK": 0.25, "HSE06": 0.25}, "standard_deviation": {"r²SCAN": 0.27, "LAK": 0.27, "HSE06": 0.28}, "least": {"r²SCAN": -0.13, "LAK": -0.1, "HSE06": -0.11}, "most": {"r²SCAN": 0.72, "LAK": 0.72, "HSE06": 0.75}, "mean_by_the_atom's_neighbours,_or_for_a_hydroxyl's_H_by_its_O's": {"4 O (9 values)": {"r²SCAN": 0.29, "LAK": 0.3}, "5 O (3 values)": {"r²SCAN": 0.09, "LAK": 0.11, "HSE06": 0.09}}}, "the Ga 2p shift of the nearest metal to an H on metal at charge −1, with the hole, in eV": {"values": 8, "how_many_of_those_are_of_a_form_that": {"leaves a lasting rearrangement of the film": 5, "is of a sort that usually isn't the lowest at this charge": 8, "lies over another that a wider search found at its site": 1}, "mean": {"r²SCAN": -0.15, "LAK": -0.13, "HSE06": -0.18}, "standard_deviation": {"r²SCAN": 0.21, "LAK": 0.21, "HSE06": 0.21}, "least": {"r²SCAN": -0.43, "LAK": -0.43, "HSE06": -0.47}, "most": {"r²SCAN": 0.19, "LAK": 0.2, "HSE06": 0.16}, "mean_by_the_atom's_neighbours,_or_for_a_hydroxyl's_H_by_its_O's": {"3 O and 1 H (4 values)": {"r²SCAN": -0.07, "LAK": -0.06, "HSE06": -0.11}, "4 O and 1 H (4 values)": {"r²SCAN": -0.22, "LAK": -0.19, "HSE06": -0.25}}}, "the In 3d shift of a metal with a share of the trapped electrons at charge −1 (with two electrons trapped on metals), with the hole, in eV": {"values": 38, "how_many_of_those_are_of_a_form_that": {"is shallow in r²SCAN, and may ionise in a larger cell": 9, "leaves a lasting rearrangement of the film": 27, "is of a sort that in HSE06 is almost never as stable as charge +1, except in Ga-rich films with no In": 38, "relaxes to another structure in HSE06": 4, "lies over another that a wider search found at its site": 4}, "mean": {"r²SCAN": -0.32, "HSE06": -0.38}, "standard_deviation": {"r²SCAN": 0.27, "LAK": 0.27, "HSE06": 0.3}, "most": {"r²SCAN": 0.36, "LAK": 0.42, "HSE06": 0.36}, "mean_by_the_atom's_neighbours,_or_for_a_hydroxyl's_H_by_its_O's": {"3 O (10 values)": {"LAK": -0.32, "HSE06": -0.39}, "4 O (22 values)": {"LAK": -0.35, "HSE06": -0.4}, "5 O (5 values)": {"r²SCAN": -0.29, "LAK": -0.29, "HSE06": -0.36}}}, "the In 3d shift of the most changed metal within 4 Å at charge +1, with the hole, in eV": {"values": 12, "how_many_of_those_are_of_a_form_that": {"leaves a lasting rearrangement of the film": 5, "lies over another that a wider search found at its site": 1}, "mean": {"r²SCAN": 0.25, "LAK": 0.25, "HSE06": 0.27}, "standard_deviation": {"LAK": 0.32}, "least": {"r²SCAN": -0.28, "LAK": -0.3, "HSE06": -0.3}, "most": {"r²SCAN": 0.7, "LAK": 0.72, "HSE06": 0.77}, "mean_by_the_atom's_neighbours,_or_for_a_hydroxyl's_H_by_its_O's": {"5 O (8 values)": {"r²SCAN": 0.39, "LAK": 0.39, "HSE06": 0.43}, "6 O (4 values)": {"r²SCAN": -0.04, "LAK": -0.02, "HSE06": -0.05}}}, "the In 3d shift of the nearest metal to an H on metal at charge −1, with the hole, in eV": {"values": 9, "how_many_of_those_are_of_a_form_that": {"is of a sort that usually isn't the lowest at this charge": 9, "leaves a lasting rearrangement of the film": 2}, "mean": {"r²SCAN": -0.22, "LAK": -0.22, "HSE06": -0.25}, "standard_deviation": {"r²SCAN": 0.22, "LAK": 0.22, "HSE06": 0.23}, "least": {"r²SCAN": -0.68, "LAK": -0.72, "HSE06": -0.73}, "most": {"r²SCAN": 0.03, "LAK": 0.02, "HSE06": 0.0}, "mean_by_the_atom's_neighbours,_or_for_a_hydroxyl's_H_by_its_O's": {"4 O and 1 H (5 values)": {"r²SCAN": -0.2, "LAK": -0.21, "HSE06": -0.23}, "5 O and 1 H (4 values)": {"r²SCAN": -0.24, "LAK": -0.24, "HSE06": -0.28}}}, "the O 1s shift of a hydroxyl's O at charge +1, with the hole, in eV": {"values": 37, "how_many_of_those_are_of_a_form_that": {"leaves a lasting rearrangement of the film": 11, "relaxes to another structure in HSE06": 1, "lies over another that a wider search found at its site": 5}, "mean": {"r²SCAN": 1.54, "LAK": 1.67, "HSE06": 1.57}, "standard_deviation": {"r²SCAN": 0.44, "LAK": 0.44, "HSE06": 0.46}, "least": {"r²SCAN": 0.62, "LAK": 0.71, "HSE06": 0.58}, "mean_by_the_atom's_neighbours,_or_for_a_hydroxyl's_H_by_its_O's": {"GaZn2 (7 values)": {"LAK": 2.01, "HSE06": 1.93}, "In2 (6 values)": {"r²SCAN": 1.27, "LAK": 1.42, "HSE06": 1.3}, "In2Zn (5 values)": {"r²SCAN": 1.38, "LAK": 1.52, "HSE06": 1.41}, "In3 (3 values)": {"r²SCAN": 1.27, "LAK": 1.41, "HSE06": 1.29}, "InGa (4 values)": {"r²SCAN": 1.69, "LAK": 1.82, "HSE06": 1.74}}}, "the O 1s shift of a hydroxyl's O at charge −1 (with two electrons trapped on metals), with the hole, in eV": {"values": 32, "how_many_of_those_are_of_a_form_that": {"is shallow in r²SCAN, and may ionise in a larger cell": 10, "leaves a lasting rearrangement of the film": 21, "is of a sort that in HSE06 is almost never as stable as charge +1, except in Ga-rich films with no In": 32, "relaxes to another structure in HSE06": 2, "lies over another that a wider search found at its site": 4}, "mean": {"r²SCAN": 1.03, "LAK": 1.15, "HSE06": 1.02}, "standard_deviation": {"r²SCAN": 0.63, "LAK": 0.64, "HSE06": 0.65}, "least": {"r²SCAN": -0.04, "LAK": 0.11, "HSE06": -0.05}, "most": {"r²SCAN": 2.42, "LAK": 2.55, "HSE06": 2.47}, "mean_by_the_atom's_neighbours,_or_for_a_hydroxyl's_H_by_its_O's": {"GaZn (5 values)": {"r²SCAN": 1.35, "LAK": 1.47, "HSE06": 1.33}, "In2 (3 values)": {"r²SCAN": 0.47, "LAK": 0.59, "HSE06": 0.45}, "In3 (3 values)": {"r²SCAN": 0.62, "LAK": 0.76, "HSE06": 0.6}, "InGa (4 values)": {"r²SCAN": 1.3, "LAK": 1.44, "HSE06": 1.31}, "InGaZn (3 values)": {"r²SCAN": 1.66, "LAK": 1.79, "HSE06": 1.68}, "InZn (3 values)": {"r²SCAN": 0.61, "LAK": 0.72, "HSE06": 0.59}}}, "the O 1s shift of the most changed O within 4 Å at charge −1, with the hole, in eV": {"values": 32, "how_many_of_those_are_of_a_form_that": {"is of a sort that usually isn't the lowest at this charge": 32, "leaves a lasting rearrangement of the film": 8, "lies over another that a wider search found at its site": 1}, "mean": {"r²SCAN": -0.42, "LAK": -0.43, "HSE06": -0.44}, "least": {"r²SCAN": -1.1, "LAK": -1.12, "HSE06": -1.09}, "most": {"r²SCAN": 0.19, "LAK": 0.17, "HSE06": 0.16}, "mean_by_the_atom's_neighbours,_or_for_a_hydroxyl's_H_by_its_O's": {"GaZn2 (3 values)": {"r²SCAN": -0.39, "LAK": -0.4, "HSE06": -0.43}, "In2Ga (4 values)": {"r²SCAN": -0.49, "LAK": -0.47, "HSE06": -0.5}, "In2GaZn (4 values)": {"r²SCAN": -0.06, "LAK": -0.05, "HSE06": -0.07}}}, "the Zn 2p shift of a metal with a share of the trapped electrons at charge −1 (with two electrons trapped on metals), with the hole, in eV": {"values": 8, "how_many_of_those_are_of_a_form_that": {"is shallow in r²SCAN, and may ionise in a larger cell": 6, "is of a sort that in HSE06 is almost never as stable as charge +1, except in Ga-rich films with no In": 8, "leaves a lasting rearrangement of the film": 4}, "mean": {"r²SCAN": -0.23, "LAK": -0.27}, "standard_deviation": {"r²SCAN": 0.19, "LAK": 0.2, "HSE06": 0.2}, "least": {"r²SCAN": -0.59, "LAK": -0.62, "HSE06": -0.72}, "most": {"r²SCAN": 0.01, "LAK": -0.03, "HSE06": -0.1}}, "the Zn 2p shift of the most changed metal within 4 Å at charge +1, with the hole, in eV": {"values": 13, "how_many_of_those_are_of_a_form_that": {"leaves a lasting rearrangement of the film": 3, "relaxes to another structure in HSE06": 1, "lies over another that a wider search found at its site": 3}, "mean": {"r²SCAN": 0.32, "HSE06": 0.35}, "standard_deviation": {"r²SCAN": 0.24, "LAK": 0.25, "HSE06": 0.25}, "least": {"r²SCAN": -0.25, "LAK": -0.29, "HSE06": -0.26}, "most": {"r²SCAN": 0.64, "LAK": 0.67, "HSE06": 0.68}}, "the Zn 2p shift of the nearest metal to an H on metal at charge −1, with the hole, in eV": {"values": 15, "how_many_of_those_are_of_a_form_that": {"is of a sort that usually isn't the lowest at this charge": 15, "leaves a lasting rearrangement of the film": 1}, "mean": {"r²SCAN": -0.06, "LAK": -0.08, "HSE06": -0.1}, "standard_deviation": {"r²SCAN": 0.27, "LAK": 0.29, "HSE06": 0.28}, "least": {"r²SCAN": -0.5, "LAK": -0.51, "HSE06": -0.56}, "most": {"r²SCAN": 0.53, "LAK": 0.56, "HSE06": 0.51}, "mean_by_the_atom's_neighbours,_or_for_a_hydroxyl's_H_by_its_O's": {"3 O and 1 H (8 values)": {"r²SCAN": -0.12, "LAK": -0.16, "HSE06": -0.15}, "4 O and 1 H (6 values)": {"r²SCAN": 0.08, "LAK": 0.08, "HSE06": 0.05}}}, "the change from the perfect film in the mean initial-state shift of the O other than a hydroxyl's within 4 Å of the defect at charge +1, in eV": {"values": 37, "how_many_of_those_are_of_a_form_that": {"leaves a lasting rearrangement of the film": 11, "relaxes to another structure in HSE06": 1, "lies over another that a wider search found at its site": 5}, "mean": {"r²SCAN": 0.1}, "standard_deviation": {"r²SCAN": 0.09}, "least": {"r²SCAN": -0.15}, "most": {"r²SCAN": 0.35}}, "the change from the perfect film in the mean initial-state shift of the O other than a hydroxyl's within 4 Å of the defect at charge −1 (with two electrons trapped on metals), in eV": {"values": 32, "how_many_of_those_are_of_a_form_that": {"is shallow in r²SCAN, and may ionise in a larger cell": 10, "leaves a lasting rearrangement of the film": 21, "is of a sort that in HSE06 is almost never as stable as charge +1, except in Ga-rich films with no In": 32, "relaxes to another structure in HSE06": 2, "lies over another that a wider search found at its site": 4}, "mean": {"r²SCAN": -0.09}, "standard_deviation": {"r²SCAN": 0.13}, "least": {"r²SCAN": -0.35}, "most": {"r²SCAN": 0.19}}, "the change from the perfect film in the mean initial-state shift of the O within 4 Å of the defect at charge −1, in eV": {"values": 32, "how_many_of_those_are_of_a_form_that": {"is of a sort that usually isn't the lowest at this charge": 32, "leaves a lasting rearrangement of the film": 8, "lies over another that a wider search found at its site": 1}, "mean": {"r²SCAN": -0.17}, "standard_deviation": {"r²SCAN": 0.08}, "least": {"r²SCAN": -0.27}, "most": {"r²SCAN": 0.04}}, "the change from the perfect film in the number of the cell's O other than a hydroxyl's with an initial-state shift of over +0.8 eV at charge +1": {"values": 37, "how_many_of_those_are_of_a_form_that": {"leaves a lasting rearrangement of the film": 11, "relaxes to another structure in HSE06": 1, "lies over another that a wider search found at its site": 5}, "mean": {"r²SCAN": -0.16}, "standard_deviation": {"r²SCAN": 0.96}, "least": {"r²SCAN": -2.0}, "most": {"r²SCAN": 2.0}}, "the change from the perfect film in the number of the cell's O other than a hydroxyl's with an initial-state shift of over +0.8 eV at charge −1 (with two electrons trapped on metals)": {"values": 32, "how_many_of_those_are_of_a_form_that": {"is shallow in r²SCAN, and may ionise in a larger cell": 10, "leaves a lasting rearrangement of the film": 21, "is of a sort that in HSE06 is almost never as stable as charge +1, except in Ga-rich films with no In": 32, "relaxes to another structure in HSE06": 2, "lies over another that a wider search found at its site": 4}, "mean": {"r²SCAN": -0.62}, "standard_deviation": {"r²SCAN": 1.1}, "least": {"r²SCAN": -4.0}, "most": {"r²SCAN": 2.0}}, "the change from the perfect film in the number of the cell's O with an initial-state shift of over +0.8 eV at charge −1": {"values": 32, "how_many_of_those_are_of_a_form_that": {"is of a sort that usually isn't the lowest at this charge": 32, "leaves a lasting rearrangement of the film": 8, "lies over another that a wider search found at its site": 1}, "mean": {"r²SCAN": -0.81}, "standard_deviation": {"r²SCAN": 1.12}, "least": {"r²SCAN": -4.0}, "most": {"r²SCAN": 1.0}}}